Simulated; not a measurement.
{"formula": "C16H26Cu2N4O12", "space_group": "P-1", "property": "Bader charges", "method": {"name": "r²SCAN+rVV10, with Bader's analysis of the density", "program": "our DFT code", "known_error": "In our tests on over 100 crystals, our DFT code's and VASP's mean charges of an element differed by 0.01 e in the median, and by about 0.3 e at most, in perchlorates, where our DFT code's match a calculation with all the electrons."}, "notes": ["Sites are numbered by element in the order of the structure's list, and are given only where an element's atoms differ by 0.05 e or more.", "A Bader charge is not an oxidation state: in a salt it's usually smaller, and in an alloy it also counts how the atoms share the space.", "Our own script averages the atoms' charges, and gives any maximum of the density on a bond between two like atoms of a non-metal or metalloid to those atoms.", "The remaining notes are on the crystal's structure and ground state.", "r²SCAN binds monovalent Cu in oxides too weakly against divalent Cu and the metal, by about 0.1 eV for each Cu atom in our test against measurement. So it makes Cu₂O unstable against CuO and Cu, though the real one is stable.", "Without a U, the gap in r²SCAN+rVV10 of a compound with moments on an open d shell can be several times too narrow.", "r²SCAN+rVV10 can choose the wrong magnetic order, or give one to a crystal that really has none."], "values": {"mean_charges_e": {"N": -0.72, "H": 0.25, "Cu": 1.19, "C": 0.55, "O": -1.23}, "charges_of_unlike_sites_e": {"N1": -0.69, "N2": -0.75, "H1": 0.09, "H2": 0.06, "H3": 0.11, "H4": 0.61, "H5": 0.06, "H6": 0.62, "H7": 0.63, "H8": 0.11, "H9": 0.06, "H10": 0.63, "H11": 0.06, "H12": 0.07, "H13": 0.13, "C1": 1.65, "C2": -0.05, "C3": 0.59, "C4": 1.67, "C5": 0.54, "C6": 0.03, "C7": -0.04, "C8": 0.0}, "mean_basin_volumes_Å3": {"N": 13.2, "H": 4.7, "Cu": 9.2, "C": 8.6, "O": 16.5}}, "structure": {"cell": {"a": 7.106, "b": 7.856, "c": 10.83, "alpha": 77.81, "beta": 81.44, "gamma": 64.7}, "sites": [["N", "2i", 0.1314, 0.0824, 0.3478], ["N", "2i", 0.2423, 1.0107, 0.2463], ["H", "2i", 0.0141, 0.5811, 0.8502], ["H", "2i", 0.0254, 0.505, 0.7036], ["H", "2i", 0.1273, 0.1414, 0.5211], ["H", "2i", 0.1762, 0.6547, 0.3335], ["H", "2i", 0.253, 0.4298, 0.7861], ["H", "2i", 0.2551, 0.7346, 0.6711], ["H", "2i", 0.2895, 0.6613, 0.5422], ["H", "2i", 0.271, 0.1346, 0.6706], ["H", "2i", 0.3214, 0.3871, 0.071], ["H", "2i", 0.3763, 0.4934, 0.3935], ["H", "2i", 0.4017, 0.3192, 0.2295], ["H", "2i", 0.4525, 0.5024, 0.1284], ["H", "2i", 0.4751, 0.1161, 0.8462], ["Cu", "2i", 0.0829, 1.0101, 0.0927], ["C", "2i", 0.052, 0.2932, 0.8708], ["C", "2i", 0.0863, 0.463, 0.7968], ["C", "2i", 0.2305, 0.0788, 0.4432], ["C", "2i", 0.3511, 0.775, 0.9125], ["C", "2i", 0.4493, 0.9358, 0.2412], ["C", "2i", 0.4489, 1.0011, 0.4455], ["C", "2i", 0.4414, 0.3672, 0.1312], ["C", "2i", 0.4395, 0.0731, 0.6608], ["O", "2i", 0.0327, 0.7831, 0.1828], ["O", "2i", 0.1122, 0.2339, 0.9818], ["O", "2i", 0.1976, 0.8223, 0.847], ["O", "2i", 0.2332, 0.5825, 0.4138], ["O", "2i", 0.3423, 0.8372, 0.0127], ["O", "2i", 0.3613, 0.6736, 0.6082]], "relaxed_in": "r²SCAN+rVV10", "starting_structure": "a measured one from the Crystallography Open Database"}, "ground_state": {"method": "r²SCAN+rVV10", "program": "our DFT code", "energy_above_hull_meV_per_atom": 198, "magnetic_order": "antiferromagnetic"}, "notes_on_the_results": {"notes": ["The remaining notes are on the crystal's structure and ground state.", "Its volume ends 8% smaller than in the measured structure from which it began. The calculation leaves out thermal and zero-point expansion."]}, "run_times": {"this_property": ["Our DFT code, r²SCAN+rVV10 single point with Bader charges (60 atoms, 90 k-points, spin-polarised): 2.9 min on 16 vCPUs (AMD EPYC)."]}}